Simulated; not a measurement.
{"material": "amorphous Zn₅₇Mg₂₈W₈Ga₇ oxide", "family": "amorphous oxide semiconductors", "design": {"base": "Zn", "second": "W", "second_percent": 8, "third": "Ga", "third_percent": 7, "fourth": "Mg", "fourth_percent": 28}, "nominal_atomic_percent": {"Ga": 3.19, "Mg": 12.76, "O": 54.44, "W": 3.64, "Zn": 25.97}, "method": "One cell of this glass, which learned potentials quenched from the melt and DFT then relaxed. One cell's values scatter about the glass's. Springs kept the hot anions from pairing. So fast a quench leaves more disorder than a real glass has, and the composition may really crystallise or unmix. VASP then calculated the cells in r²SCAN+rVV10 at one k-point, without spin. A cell counts as relaxed if no force is over 0.15 eV/Å. A learned potential proposes how the ions follow a strain or a field, and directions in which it slides are pinned. That can leave one cell's modulus a fifth too high. The moduli are Voigt's averages, an upper bound. Neighbours are counted within 1.32 times the cation's usual distance to its three nearest anions, and their means are over the cations. The mean bond length averages each kind of bond's median. The formation energy is from the elements' crystals and molecules, whose runs had their own cutoff and k-meshes, with no correction. The electrons' responses are plain r²SCAN's. The spectrum is of independent electrons on a finer mesh, with the empty bands raised by HSE06's shift. Tauc's line is fitted where α is 30,000 to 200,000 per cm, and no gap is given where it ends well below the cells' lowest transitions. The index is at 633 nm, from ε∞ in a finite field, with that spectrum's dispersion.", "check_against_measurements": {"summary": "Against measurements on dense films and bulk glasses of oxides and oxynitrides, this method's mean error, and its root-mean-square error in a change, were: density 1% low and 5% (45 cases); Young's modulus 18% low and 21% (29 cases); index 1% high and 3% (34 cases); dielectric constant κ 3% low and 37% (76 cases); Tauc gap 13% low and 23% (31 cases, and 1 with no value). Over amorphous materials of all sorts, they were 1% high and 2% for 50 bond lengths, and 1% high and 13% for 53 coordination numbers. No formation energy or thermal conductivity was compared.", "properties": {"density": {"bar": "met", "least_change_taken_as_resolved": "12%"}, "Young's modulus": {"bar": "missed, with an error in a change of 21% (23% among films), against a bar of 11% and 64% for predicting no change", "least_change_taken_as_resolved": "26%"}, "refractive index": {"bar": "missed, with an error in a change of 4.1% among films, against a bar of 3.5% and 19% for predicting no change", "least_change_taken_as_resolved": "7%"}, "dielectric constant κ": {"bar": "missed, with an error in a change of 37% (45% among films), against a bar of 15% and 90% for predicting no change", "least_change_taken_as_resolved": "57%"}, "mean bond length": {"bar": "missed, with an error in a change of 2.7% among films, against a bar of 2% and 22% for predicting no change", "least_change_taken_as_resolved": "4%"}, "mean coordination number": {"bar": "missed, with an error in a change of 13% (15% among films), against a bar of 10% and 69% for predicting no change", "least_change_taken_as_resolved": "17%"}}}, "atoms_in_the_cell": {"Ga": 2, "Mg": 13, "O": 54, "W": 4, "Zn": 26}, "density_g_per_cm3": 5.269, "youngs_modulus_gpa": 99.604, "mean_coordination": 4.422, "mean_bond_length_angstrom": 1.97, "formation_energy_ev_per_atom": -2.041, "static_dielectric_constant": 14.446, "refractive_index": 1.967, "bulk_modulus_gpa": 89.466, "shear_modulus_gpa": 37.888, "electronic_dielectric_constant": 3.698, "hse06_gap_between_levels_at_gamma_ev": 3.208, "failures": [], "structure_from_the_learned_potential": {"cubic_cell_side_angstrom": 10.606, "positions_angstrom": {"Ga": [[9.073, 9.69, 5.961], [1.42, 9.797, 6.117]], "Mg": [[7.294, 7.939, 3.387], [10.25, 4.469, 8.004], [3.231, 10.449, 8.115], [8.441, 0.358, 0.998], [10.27, 5.025, 2.802], [7.366, 0.565, 4.054], [5.269, 2.939, 4.72], [4.057, 10.592, 4.294], [5.302, 9.964, 1.121], [1.268, 6.203, 10.16], [6.72, 7.952, 6.215], [3.023, 8.302, 0.007], [7.246, 7.852, 0.42]], "O": [[1.517, 4.512, 3.363], [3.007, 6.726, 9.29], [5.691, 0.138, 3.049], [9.459, 2.419, 7.605], [5.048, 7.023, 6.892], [3.245, 9.563, 1.558], [3.886, 8.485, 4.142], [8.187, 4.049, 4.053], [1.646, 1.75, 10.18], [1.794, 10.349, 4.395], [6.883, 6.537, 4.729], [6.618, 1.713, 5.494], [0.259, 6.329, 8.478], [10.038, 9.95, 1.721], [10.584, 8.634, 5.91], [9.126, 7.802, 10.257], [8.643, 7.728, 2.06], [6.747, 1.601, 8.434], [6.287, 9.391, 7.494], [6.198, 6.741, 9.614], [6.989, 2.771, 0.406], [0.732, 7.87, 2.854], [7.089, 9.901, 0.113], [6.992, 4.505, 6.63], [2.006, 6.434, 5.734], [1.954, 4.298, 0.222], [2.574, 8.775, 7.128], [9.695, 4.728, 6.21], [3.785, 1.957, 3.842], [7.633, 9.265, 4.888], [6.019, 8.151, 1.897], [1.61, 3.863, 8.152], [8.136, 1.605, 2.518], [1.067, 8.256, 0.081], [3.596, 6.499, 1.279], [9.084, 9.795, 7.853], [5.969, 3.4, 2.928], [9.466, 1.317, 10.218], [0.027, 6.089, 1.139], [3.563, 1.868, 8.447], [4.022, 3.908, 5.893], [8.222, 6.914, 7.0], [9.559, 0.63, 4.976], [1.517, 2.769, 5.483], [1.17, 0.546, 7.353], [7.568, 5.171, 1.545], [1.182, 1.469, 2.218], [9.542, 3.612, 1.612], [9.525, 6.29, 4.172], [3.973, 0.397, 6.263], [4.434, 1.316, 0.582], [8.652, 4.557, 9.222], [4.157, 9.472, 9.565], [4.318, 3.955, 9.66]], "W": [[8.309, 5.377, 5.263], [10.243, 8.143, 1.272], [2.595, 3.179, 9.447], [7.569, 3.395, 2.002]], "Zn": [[7.369, 5.782, 8.372], [10.576, 1.907, 6.111], [10.273, 0.683, 8.576], [2.598, 0.684, 1.011], [7.374, 10.211, 8.875], [5.095, 8.143, 8.569], [2.25, 8.975, 3.068], [0.081, 2.261, 0.841], [1.894, 6.988, 7.689], [2.431, 5.221, 1.938], [2.002, 2.553, 3.565], [2.157, 4.601, 5.348], [5.813, 0.508, 6.806], [4.971, 1.797, 2.31], [8.265, 2.633, 9.397], [9.528, 7.754, 8.275], [5.361, 2.11, 9.702], [4.536, 5.84, 10.181], [0.1, 0.325, 3.397], [5.14, 5.195, 6.608], [3.601, 7.677, 5.811], [4.471, 7.51, 2.625], [3.102, 2.12, 6.412], [0.509, 7.19, 4.741], [9.069, 5.364, 0.275], [7.677, 2.625, 6.811]]}}, "structure_relaxed_by_dft": {"cubic_cell_side_angstrom": 10.577, "positions_angstrom": {"Ga": [[9.044, 9.661, 5.949], [1.433, 9.774, 6.106]], "Mg": [[7.227, 7.946, 3.365], [10.223, 4.448, 7.966], [3.232, 10.42, 8.103], [8.411, 0.355, 1.005], [10.242, 5.005, 2.813], [7.354, 0.576, 4.048], [5.26, 2.957, 4.705], [4.073, 10.558, 4.274], [5.274, 9.937, 1.093], [1.261, 6.187, 10.125], [6.701, 7.923, 6.192], [3.002, 8.279, 0.01], [7.219, 7.824, 0.412]], "O": [[1.51, 4.506, 3.375], [2.994, 6.718, 9.271], [5.695, 0.118, 3.037], [9.435, 2.409, 7.605], [5.047, 6.99, 6.887], [3.232, 9.537, 1.552], [3.89, 8.469, 4.133], [8.143, 4.052, 4.014], [1.635, 1.741, 10.14], [1.784, 10.331, 4.378], [6.847, 6.526, 4.698], [6.594, 1.719, 5.473], [0.26, 6.298, 8.441], [10.007, 9.921, 1.73], [10.562, 8.61, 5.903], [9.089, 7.686, 10.243], [8.613, 7.716, 2.07], [6.734, 1.595, 8.408], [6.279, 9.357, 7.471], [6.19, 6.719, 9.581], [6.973, 2.784, 0.393], [0.737, 7.841, 2.857], [7.075, 9.864, 0.119], [6.964, 4.491, 6.614], [2.019, 6.415, 5.725], [1.946, 4.288, 0.196], [2.585, 8.745, 7.118], [9.661, 4.662, 6.169], [3.789, 1.947, 3.841], [7.597, 9.242, 4.874], [5.981, 8.126, 1.859], [1.591, 3.853, 8.107], [8.11, 1.607, 2.505], [1.036, 8.26, 0.057], [3.55, 6.492, 1.262], [9.071, 9.752, 7.846], [5.939, 3.41, 2.907], [9.44, 1.295, 10.206], [0.067, 6.068, 1.164], [3.562, 1.856, 8.414], [3.999, 3.883, 5.888], [8.218, 6.875, 6.938], [9.514, 0.639, 4.964], [1.509, 2.746, 5.466], [1.188, 0.543, 7.355], [7.55, 5.184, 1.51], [1.181, 1.469, 2.211], [9.517, 3.612, 1.634], [9.499, 6.288, 4.173], [3.967, 0.363, 6.242], [4.424, 1.316, 0.579], [8.652, 4.551, 9.195], [4.155, 9.454, 9.562], [4.317, 3.948, 9.606]], "W": [[8.275, 5.378, 5.251], [10.225, 8.113, 1.298], [2.591, 3.163, 9.398], [7.558, 3.414, 2.004]], "Zn": [[7.358, 5.755, 8.34], [10.538, 1.915, 6.104], [10.264, 0.679, 8.573], [2.586, 0.685, 0.99], [7.365, 10.18, 8.855], [5.077, 8.122, 8.548], [2.249, 8.963, 3.064], [0.068, 2.253, 0.847], [1.894, 6.971, 7.669], [2.378, 5.209, 1.912], [2.005, 2.551, 3.554], [2.133, 4.578, 5.361], [5.803, 0.515, 6.796], [4.971, 1.79, 2.305], [8.253, 2.634, 9.388], [9.515, 7.733, 8.252], [5.372, 2.13, 9.693], [4.525, 5.822, 10.15], [0.089, 0.342, 3.392], [5.095, 5.153, 6.657], [3.617, 7.658, 5.798], [4.44, 7.48, 2.612], [3.1, 2.086, 6.376], [0.516, 7.16, 4.753], [9.032, 5.458, 0.241], [7.662, 2.616, 6.793]]}}, "run_times": ["melt and quench on the learned potential PET-MAD-S 1.6 (with VASP's single points, to correct its pressure), 6 runs (99 to 102 atoms): 1,449 to 3,388 s each on 16 vCPUs (AMD EPYC, Intel Xeon).", "r²SCAN+rVV10 relaxation in VASP, 6 runs (99 to 102 atoms): 469 to 1,205 s each on 16 vCPUs (AMD EPYC, Intel Xeon).", "r²SCAN response to a field in VASP, 4 runs (99 to 102 atoms): 1,903 to 2,689 s each on 16 vCPUs (AMD EPYC).", "r²SCAN+rVV10 force constants in VASP, 4 runs (99 to 102 atoms): 971 to 1,442 s each on 16 vCPUs (AMD EPYC).", "r²SCAN+rVV10 elastic constants in VASP, 6 runs (99 to 102 atoms): 1,736 to 2,709 s each on 16 vCPUs (AMD EPYC, Intel Xeon).", "HSE06 levels in VASP, 4 runs (99 to 102 atoms): 224 to 425 s each on 16 vCPUs (AMD EPYC).", "r²SCAN optical spectrum in VASP, 4 runs (99 to 102 atoms): 1,282 to 1,826 s each on 16 vCPUs (AMD EPYC, Intel Xeon)."]}